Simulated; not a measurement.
{"formula": "MgV4O8", "space_group": "C2", "property": "orbital make-up of the electronic states", "method": {"name": "r²SCAN+U (U = 1 eV on V), with Löwdin's projections of the states", "program": "our DFT code", "known_error": "In our tests on eleven compounds of Cr to Ni, VASP's U, which acts on other orbitals than our DFT code's, gave the d states 1 to 9 points more of the valence edge, in one made the lowest empty state another band's, and moved the d states' centre up by up to 0.4 eV and the anion's p down by up to 0.6 in the five where those were compared, while another choice of orbitals often changes a share by 10 to 60% of itself."}, "notes": ["Our DFT code projects the states on free atoms' orbitals, made orthogonal by Löwdin's method, and our own script averages over energy, so counts and shares are approximate.", "A shell's centre is the mean energy of the middle 80% of its filled states, over all its element's atoms, and its marks are the means around their 10% and 90% points. Its count includes its share of the bonds, so a formally empty shell has one too.", "What a shell has below the lowest energy that is counted, as in the 2s bands of N, O and F, is left out, so its count can be short.", "Energies are from the valence-band top, and states are counted down to −12 eV. A shell may have gaps between its marks, so its centre is a mean and needn't be a level. Weight in a distant band can pull a mark far out, and the centre too.", "The U lowers the filled states of the shell that it acts on and raises the empty ones, so these figures depend on its size.", "The shares of the highest filled and the lowest empty state are means over any states that are degenerate with them. Those within 0.3 eV can differ, since a flatter band nearby can outweigh that state.", "The rest of the states lies in shells that aren't named, such as most elements' outer s, or in no orbital, as between the atoms. Most metals' empty p shells aren't projected on, so their neighbours' counts and shares take in part of that weight.", "The remaining notes are on the crystal's structure and ground state.", "The crystal's structure is within 0.1 Å of space group Imm2.", "In our tests on oxides, the gap in r²SCAN with a U missed measured ones by 0.5 eV on average, and was about as often too wide as too narrow.", "r²SCAN+U can choose the wrong magnetic order, or give one to a crystal that really has none."], "caution": "The crystal's structure or ground state is in some doubt; see the notes after the results.", "structure": {"cell": {"a": 8.502, "b": 7.995, "c": 5.974, "beta": 134.23}, "sites": [["Mg", "2a", 0, 0, 0], ["V", "4c", 0.0001, 0.3904, 0.7513], ["V", "4c", 0.2424, 0.1174, 0.7447], ["O", "4c", 0.0023, 0.1365, 0.7278], ["O", "4c", 0.0034, 0.6107, 0.2258], ["O", "4c", 0.2076, 0.3811, 0.2069], ["O", "4c", 0.222, 0.369, 0.7202]], "relaxed_in": "r²SCAN+U (U = 1 eV on V)", "starting_structure": "a calculated one from the Materials Project"}, "values": {"filled_shells": {"V 3d": {"electrons_per_atom": 3.0, "centre_eV": -3.29, "lower_mark_eV": -6.2, "upper_mark_eV": -0.3}, "O 2p": {"electrons_per_atom": 5.0, "centre_eV": -4.48, "lower_mark_eV": -6.2, "upper_mark_eV": -2.7}}, "shares_within_0.3_eV_of_the_valence_band_top_percent": {"V 3d": 75, "O 2p": 23, "the rest": 3}, "shares_within_0.3_eV_of_the_conduction_band_bottom_percent": {"V 3d": 78, "O 2p": 20, "the rest": 3}, "shares_of_the_highest_filled_state_percent": {"V 3d": 74, "O 2p": 24, "the rest": 2}, "shares_of_the_lowest_empty_state_percent": {"V 3d": 72, "O 2p": 23, "the rest": 5}}, "ground_state": {"method": "r²SCAN+U", "program": "our DFT code", "energy_above_hull_meV_per_atom": 83, "magnetic_order": "antiferromagnetic"}, "notes_on_the_results": {"notes": ["The remaining notes are on the crystal's structure and ground state.", "The crystal's relaxation began in space group P1 with 13 atoms in the primitive cell, and ended within 0.03 Å of the higher symmetry of space group C2.", "Another structure of this formula, one from the Materials Project in space group C2/m, lies 16 meV per atom below the crystal.", "The electrons with a U may settle in several states, and this is the lowest that a search found in this cell."]}, "run_times": {"this_property": ["Our DFT code, r²SCAN+U single point with density of states (26 atoms, 100 k-points, 700-point k-mesh for the density of states, spin-polarised): 8.2 min on 16 vCPUs (AMD EPYC)."]}}